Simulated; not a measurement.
{"formula": "CdS", "space_group": "F-43m", "property": "vacancy", "of": {"defect": "S vacancy", "charge": 0}, "method": {"name": "r²SCAN supercell, relaxed in a fixed cell", "program": "dft", "known_error": "In 25 pure metals the vacancy's energy was 0.3 eV from the measured one on average and up to 1.1 eV off, and five vacancies other than O's in compounds with a gap were 0.2 to 1.1 eV too low; no alloy or metallic compound was checked, and of magnetic compounds only two oxides, whose O vacancies were 0.3 and 0.9 eV too high."}, "notes": ["It is in a supercell of 64 atoms that repeats every 11.8 Å.", "In the compound the chemical potential of S is at most its element's, and wherever it is lower, the vacancy costs less by as much.", "Only the neutral defect was calculated, though in a crystal with a gap a charged one may cost less.", "The remaining notes are on the crystal's structure and ground state.", "The gap in r²SCAN is typically 20 to 30% too narrow, by our tests."], "values": {"formation_energy_with_its_atom_put_in_its_element_eV": 3.04, "the_same_with_no_atom_moved_eV": 3.67, "element_as": "orthorhombic S₈ (space group Fddd)", "change_of_net_moment_muB": 0.0}, "structure": {"cell": {"a": 5.878}, "sites": [["Cd", "4a", 0, 0, 0], ["S", "4c", 0.25, 0.25, 0.25]], "relaxed_in": "r²SCAN", "starting_structure": "a measured one from the Crystallography Open Database"}, "ground_state": {"method": "r²SCAN", "program": "dft", "energy_above_hull_meV_per_atom": 0, "magnetic_order": "none"}, "notes_on_the_results": {"notes": ["Relaxing moves the nearest atoms: 4 Cd by between 0.57 Å inwards and 0.44 Å outwards. The distances that shorten by 0.4 Å or more, to under 3.6 Å, are 3 Cd–Cd from 4.16 to 3.15 Å.", "The crystal's gap in r²SCAN is 1.54 eV, and the vacancy leaves no level deep in it, and no free electrons or holes. Its filled levels lie in the valence band or near it, so any electrons that it frees have gone there.", "A learned potential (PET-OMat) gave DFT its first guess. It also pushed the atoms around this vacancy to look for other minima, and the lowest that it reached in that way led DFT to the form that counts. Such a search can miss a still lower one. Also relaxed: the same site from its first guess, 0.04 eV higher (its largest move is Cd's 0.44 Å and its tightest new contact is Cd–Cd at 3.44 Å)."]}, "run_times": {"this_property": ["The learned potential PET-OMat, relaxations of a supercell with a vacancy (63 atoms, 1 defect position): 36 s on 16 vCPUs (AMD EPYC).", "r²SCAN relaxation in a fixed cell, 4 runs (4 k-points): from 32 s (63 atoms, 3 steps) to 1.9 min (63 atoms, 5 steps) on 16 vCPUs (AMD EPYC), summing to 5.0 min.", "r²SCAN single point, 4 runs (63 atoms): from 45 s (4 k-points, spin-polarised) to 92 s (3×3×3 k-mesh) on 16 vCPUs, summing to 4.0 min.", "r²SCAN single point, 7 runs: from 1 s (2 atoms, 128 k-points) to 5.7 min (63 atoms, 4 k-points, spin-polarised) on 4 vCPUs (AMD EPYC), summing to 16 min.", "Together these used 3.6 vCPU-hours.", "Its runs, timed or not, include those on the perfect crystal, but not any shared ones behind its element's energy."]}}